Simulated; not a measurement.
{"formula": "VNiCuZn", "space_group": "P4mm", "property": "relaxed structure and formation energy", "method": {"name": "r²SCAN", "program": "dft", "known_error": "On magnetic metals in our tests, it missed measured formation enthalpies by 0.08 eV per atom and volumes by 2% on average. Its competing phases and elements may have used any of our builds. Put on one zero, their energies agreed within 0.13 meV per atom in nine of ten, but about one magnetic run in fifty ended in another state."}, "notes": ["A learned potential took the relaxation's first steps, and DFT finished it. No distortion of lower symmetry was looked for, except any that an order of spins or orbitals brings, so the crystal may be unstable against one.", "The hull is built from a list of measured and predicted phases of these elements, in the same method. Most of those were relaxed by a learned potential and then loosely by DFT, which in a few left the potential's cell as it was.", "In our tests the cohesive energies of 22 transition metals missed by 0.4 eV per atom on average, and a compound carries its elements' errors in proportion.", "The states at the Fermi level are averaged over about 0.1 eV.", "The formation energy is relative to bcc V, ferromagnetic fcc Ni, fcc Cu and hcp Zn.", "Our list of phases has no other structure of this formula, so none was compared.", "r²SCAN can give a metal moments that are too large, or that the real one lacks, and can choose the wrong order."], "values": {"formation_energy_eV_per_atom": -0.114, "energy_above_hull_meV_per_atom": 53, "cohesive_energy_eV_per_atom": 3.79, "band_gap_eV": 0.0, "states_at_fermi_level_per_eV_per_atom": 0.63, "unenhanced_sommerfeld_coefficient_mJ_per_K2_per_mol_of_atoms": 1.49, "density_g_per_cm3": 8.18, "volume_Å3_per_atom": 12.11, "magnetic_order": "antiferromagnetic", "kind_of_order_is_decided_in_this_method": true, "net_moment_μB_per_formula_unit": 0.0, "dimensions_of_bonding": 3, "is_polar": true, "nearest_neighbours_Å": {"Ni–Zn": 2.51, "V–Ni": 2.54, "Cu–Zn": 2.58}, "neighbours": {"V": "4 Ni at 2.54 Å, 4 V at 2.59 Å and 4 Cu at 2.66 Å [cuboctahedron]", "Ni": "4 Zn at 2.51 Å, 4 V at 2.54 Å and 4 Ni at 2.59 Å [cuboctahedron]", "Cu": "4 Zn at 2.58 Å, 4 Cu at 2.59 Å and 4 V at 2.66 Å [cuboctahedron]", "Zn": "4 Ni at 2.51 Å, 4 Cu at 2.58 Å and 4 Zn at 2.59 Å [cuboctahedron]"}, "shortest_distances_of_other_pairs_Å": {"V–Zn": 3.48, "Ni–Cu": 3.54}, "lowest_mixture_of_other_formulas": [{"formula": "Cu3Zn", "space_group": "Pm-3m", "share_of_atoms": 0.333, "formation_energy_eV_per_atom": -0.076, "structure_is_by_analogy": true}, {"formula": "V3Ni", "space_group": "Pm-3n", "share_of_atoms": 0.333, "formation_energy_eV_per_atom": -0.17, "structure_is_from": "the Materials Project"}, {"formula": "NiZn", "space_group": "P4/mmm", "share_of_atoms": 0.333, "formation_energy_eV_per_atom": -0.254, "structure_is_from": "the Materials Project"}], "energy_above_that_mixture_meV_per_atom": 53}, "structure": {"cell": {"a": 2.588, "c": 7.232}, "sites": [["V", "1a", 0, 0, 0], ["Ni", "1b", 0.5, 0.5, 0.244], ["Cu", "1b", 0.5, 0.5, 0.7328], ["Zn", "1a", 0, 0, 0.4806]], "relaxed_in": "r²SCAN", "before_relaxation": {"source": "a calculated one from the Alexandria database", "space_group": "P4mm", "cell": {"a": 2.602, "c": 7.341}, "sites": [["V", "1a", 0, 0, 0], ["Ni", "1b", 0.5, 0.5, 0.2389], ["Cu", "1b", 0.5, 0.5, 0.7379], ["Zn", "1a", 0, 0, 0.4809]]}}, "run_times": {"relaxation_and_ground_state": ["The learned potential PET-OMat, first guess at the structure, which DFT may not use (4 atoms): 10 s on 4 vCPUs (AMD EPYC).", "r²SCAN single point, 12 runs: from 8 s (4 atoms, 968 k-points, light settings) to 45 s (8 atoms, 512 k-points, spin-polarised, light settings) on 4 vCPUs, summing to 3.9 min.", "r²SCAN single point, 2 runs (8 atoms, spin-polarised): 21 s (2,268 k-points) and 29 s (486 k-points, light settings) on 16 vCPUs (AMD EPYC).", "r²SCAN relaxation, 2 runs (4 atoms, 768 k-points): 16 s (6 steps) and 16 s (7 steps) on 4 vCPUs.", "r²SCAN relaxation, 3 runs: from 15 s (8 atoms, 384 k-points, spin-polarised, 5 steps) to 20 s (4 atoms, 4,332 k-points, 7 steps) on 16 vCPUs (AMD EPYC), summing to 54 s.", "r²SCAN single point with band energies (8 atoms, 2,268 k-points, bands at 214 k-points, spin-polarised): 29 s on 16 vCPUs (AMD EPYC).", "Together these used 54 vCPU-minutes."]}}